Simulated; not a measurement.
{"formula": "Ni5PdPt6", "space_group": "Cmmm", "property": "magnetic ground state among collinear orders", "method": {"name": "r²SCAN", "program": "dft", "known_error": "On metals of V to Ni other than oxides and halides in our tests, it told rightly whether a magnet has a net moment or is an antiferromagnet in 82 of 96, made strong magnets' net moments 14% too large on average, and gave moments to 13 of 22 that have no magnetic order. Its competing phases and elements may have used any of our builds. Put on one zero, their energies agreed within 0.13 meV per atom in nine of ten, but about one magnetic run in fifty ended in another state."}, "notes": ["The moments are spins alone, and a site's is that within a sphere whose radius is about 0.4 of its atom's shortest bond.", "A label such as Ni1 counts that element's sites, in the structure's order.", "The values with spin–orbit coupling rest on a further run, with no atom moved and the spins started along c. All the others leave it out.", "Moments that are too large can reverse the polarisation's sign, as they do in iron.", "In our tests r²SCAN made most magnetic metals' net moments too large, a few by over half. A weak moment can be several times too large, and even a large one may not be real."], "caution": "Some of these results are doubtful; see the notes after them.", "values": {"magnetic_order": "ferromagnetic", "kind_of_order_is_decided_in_this_method": true, "net_moment_μB_per_formula_unit": 7.09, "magnetisation_T": 0.51, "site_moments_μB": {"Ni1": 1.02, "Ni2": 1.0, "Ni3": 0.98, "Pd": 0.25, "Pt1": 0.38, "Pt2": 0.39}, "spin_polarisation_at_fermi_level_percent": -57, "with_spin_orbit": {"sizes_of_spin_moments_μB": {"Ni": 0.97, "Pd": 0.24, "Pt": 0.37}, "net_spin_moment_μB_per_formula_unit": 6.9}, "without_it_on_the_same_k_points": {"sizes_of_spin_moments_μB": {"Ni": 0.99, "Pd": 0.26, "Pt": 0.38}, "net_spin_moment_μB_per_formula_unit": 7.11}, "list_of_orders": [{"order": "parallel spins", "energy_meV_per_magnetic_atom": 0}, {"order": "spins opposed in all of the Ni3–Ni3 pairs at 2.66 Å and all of the Ni2–Ni3 pairs at 3.67 Å (no moment on Pt)", "energy_meV_per_magnetic_atom": 56}, {"order": "spins opposed in all of the Ni3–Ni3 pairs at 2.66 Å and none of the Ni2–Ni3 pairs at 3.67 Å (no moment on Pt)", "energy_meV_per_magnetic_atom": 68}]}, "structure": {"cell": {"a": 3.833, "b": 11.513, "c": 7.338}, "sites": [["Ni", "2a", 0, 0, 0], ["Ni", "4i", 0, 0.3327, 0], ["Ni", "4j", 0, 0.3303, 0.5], ["Pd", "2d", 0, 0, 0.5], ["Pt", "4l", 0, 0.5, 0.2371], ["Pt", "8n", 0, 0.1684, 0.2427]], "relaxed_in": "r²SCAN", "starting_structure": "a calculated one from the Alexandria database"}, "ground_state": {"method": "r²SCAN", "program": "dft", "energy_above_hull_meV_per_atom": 17}, "notes_on_the_results": {"notes": ["By their coarse meshes of k-points, the list's energies can be several meV off.", "The polarisation is averaged over about 0.1 eV, and is negative since it favours the minority spin.", "This is the lowest state found from 34 collinear starts. The list's distances and energies, per Ni, are from rougher runs with fewer k-points, on the structure relaxed from parallel spins. With the two compared states relaxed and with the full k-points, the best other state lies 52 meV per Ni higher. The list leaves out further states, from +73 up."]}}